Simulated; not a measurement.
{"series": "The ions of ZrCpX3, in the gas", "what_changes": "the ligand X", "about": "These values are gathered from the members' own records, and the series may have further members that aren't given here. A pair of members is compared in the methods that have both. The methods disagree on it if two put it in opposite orders, each by more than any stated margin, and it's otherwise too close to tell if one is within that margin. Signs are counted likewise. A percentage is null where the mean size is within the margin. Agreement between methods doesn't show that they're right.", "quantities": [{"quantity": "the vertical ionisation energy, in eV", "methods_and_checks": ["Single points in PySCF, in a triple-zeta basis with diffuse functions (quadruple zeta for CCSD(T)), on ωB97X-D3(BJ) structures, with a shared spin–orbit shift and, unless the value is vertical, zero-point energy. A member may never have been made. The check that follows covers only the members that are marked as within it. On 24 measured vertical ionisation energies of transition metals' compounds (d⁰ and d¹⁰ halides and oxides, metallocenes and two carbonyls), ωB97M-V is off by a mean of 0.22 eV (2.3%), which passes the limit of 5% that was set beforehand, as do its trends."], "members": [{"member": "ZrCpH3 (X = H)", "ωB97M-V": 9.7, "PBE0-D3(BJ)": 9.45, "r²SCAN-D4": 9.25, "B2GP-PLYP-D3(BJ)": 9.74, "CCSD(T)": 9.76}, {"member": "ZrCpMe3 (X = Me)", "ωB97M-V": 9.0, "PBE0-D3(BJ)": 8.55, "r²SCAN-D4": 8.29, "B2GP-PLYP-D3(BJ)": 8.83}, {"member": "ZrCpF3 (X = F)", "ωB97M-V": 9.84, "PBE0-D3(BJ)": 9.78, "r²SCAN-D4": 9.63, "B2GP-PLYP-D3(BJ)": 9.87}, {"member": "ZrCpCl3 (X = Cl)", "ωB97M-V": 9.82, "PBE0-D3(BJ)": 9.6, "r²SCAN-D4": 9.4, "B2GP-PLYP-D3(BJ)": 9.79}, {"member": "ZrCpBr3 (X = Br)", "ωB97M-V": 9.6, "PBE0-D3(BJ)": 9.24, "r²SCAN-D4": 9.04, "B2GP-PLYP-D3(BJ)": 9.48}, {"member": "ZrCp(NH2)3 (X = NH2, amido)", "ωB97M-V": 8.58, "PBE0-D3(BJ)": 8.17, "r²SCAN-D4": 7.94, "B2GP-PLYP-D3(BJ)": 8.53}, {"member": "ZrCp(NMe2)3 (X = NMe2, dimethylamido)", "ωB97M-V": 7.15, "PBE0-D3(BJ)": 6.77, "r²SCAN-D4": 6.54, "B2GP-PLYP-D3(BJ)": 7.07}, {"member": "ZrCp(OH)3 (X = OH, hydroxo)", "ωB97M-V": 9.08, "PBE0-D3(BJ)": 8.95, "r²SCAN-D4": 8.75, "B2GP-PLYP-D3(BJ)": 9.09}], "agreement": {"margin": 0.05, "all methods": {"on_each_member's_sign": {"agree": 8, "disagree": 0}, "on_each_pair's_order": {"agree": 26, "disagree": 0, "too_close_to_tell": 2}}, "PBE0-D3(BJ) against ωB97M-V": {"on_each_member's_sign": {"agree": 8, "disagree": 0}, "on_each_pair's_order": {"agree": 27, "disagree": 0, "too_close_to_tell": 1}, "mean_difference": -0.283, "mean_absolute_difference_as_percent_of_the_mean_size": 3.1, "mean_absolute_difference_in_changes_between_members_as_percent_of_their_mean_size": 17.1}, "r²SCAN-D4 against ωB97M-V": {"on_each_member's_sign": {"agree": 8, "disagree": 0}, "on_each_pair's_order": {"agree": 27, "disagree": 0, "too_close_to_tell": 1}, "mean_difference": -0.491, "mean_absolute_difference_as_percent_of_the_mean_size": 5.4, "mean_absolute_difference_in_changes_between_members_as_percent_of_their_mean_size": 20.7}, "B2GP-PLYP-D3(BJ) against ωB97M-V": {"on_each_member's_sign": {"agree": 8, "disagree": 0}, "on_each_pair's_order": {"agree": 26, "disagree": 0, "too_close_to_tell": 2}, "mean_difference": -0.0463, "mean_absolute_difference_as_percent_of_the_mean_size": 0.7, "mean_absolute_difference_in_changes_between_members_as_percent_of_their_mean_size": 9.1}}}, {"quantity": "the adiabatic ionisation energy, in eV", "methods_and_checks": ["Single points in PySCF, in a triple-zeta basis with diffuse functions (quadruple zeta for CCSD(T)), on ωB97X-D3(BJ) structures, with a shared spin–orbit shift and, unless the value is vertical, zero-point energy. A member may never have been made. Each ion has the lowest form that any start reached. Other isomers weren't searched for, and may lie lower. The check that follows covers only the members that are marked as within it. On 23 measured adiabatic ionisation energies of transition metals' compounds (small oxides, carbonyls, Cp compounds and three monofluorides), ωB97M-V is off by a mean of 0.22 eV (2.9%), which passes the limit of 5% that was set beforehand, as do its trends."], "members": [{"member": "ZrCpH3 (X = H)", "note": "ZrCpH3⁺ has 1 new H–H contact at a bonding distance (0.80 Å). So this value isn't comparable with an intact ion's.", "ωB97M-V": 7.26, "PBE0-D3(BJ)": 7.06, "r²SCAN-D4": 7.1, "B2GP-PLYP-D3(BJ)": 7.21, "CCSD(T)": 7.29}, {"member": "ZrCpMe3 (X = Me)", "ωB97M-V": 8.21, "PBE0-D3(BJ)": 8.02, "r²SCAN-D4": 7.92, "B2GP-PLYP-D3(BJ)": 8.1}, {"member": "ZrCpF3 (X = F)", "ωB97M-V": 9.24, "PBE0-D3(BJ)": 9.2, "r²SCAN-D4": 9.08, "B2GP-PLYP-D3(BJ)": 9.31}, {"member": "ZrCpCl3 (X = Cl)", "ωB97M-V": 9.32, "PBE0-D3(BJ)": 9.2, "r²SCAN-D4": 9.05, "B2GP-PLYP-D3(BJ)": 9.34}, {"member": "ZrCpBr3 (X = Br)", "ωB97M-V": 9.23, "PBE0-D3(BJ)": 9.02, "r²SCAN-D4": 8.88, "B2GP-PLYP-D3(BJ)": 9.17}, {"member": "ZrCp(NH2)3 (X = NH2, amido)", "ωB97M-V": 7.82, "PBE0-D3(BJ)": 7.56, "r²SCAN-D4": 7.47, "B2GP-PLYP-D3(BJ)": 7.76}, {"member": "ZrCp(NMe2)3 (X = NMe2, dimethylamido)", "ωB97M-V": 6.67, "PBE0-D3(BJ)": 6.48, "r²SCAN-D4": 6.37, "B2GP-PLYP-D3(BJ)": 6.62}, {"member": "ZrCp(OH)3 (X = OH, hydroxo)", "ωB97M-V": 8.21, "PBE0-D3(BJ)": 8.15, "r²SCAN-D4": 8.04, "B2GP-PLYP-D3(BJ)": 8.25}], "agreement": {"margin": 0.05, "all methods": {"on_each_member's_sign": {"agree": 8, "disagree": 0}, "on_each_pair's_order": {"agree": 25, "disagree": 0, "too_close_to_tell": 3}}, "PBE0-D3(BJ) against ωB97M-V": {"on_each_member's_sign": {"agree": 8, "disagree": 0}, "on_each_pair's_order": {"agree": 25, "disagree": 0, "too_close_to_tell": 3}, "mean_difference": -0.159, "mean_absolute_difference_as_percent_of_the_mean_size": 1.9, "mean_absolute_difference_in_changes_between_members_as_percent_of_their_mean_size": 7.7}, "r²SCAN-D4 against ωB97M-V": {"on_each_member's_sign": {"agree": 8, "disagree": 0}, "on_each_pair's_order": {"agree": 25, "disagree": 0, "too_close_to_tell": 3}, "mean_difference": -0.256, "mean_absolute_difference_as_percent_of_the_mean_size": 3.1, "mean_absolute_difference_in_changes_between_members_as_percent_of_their_mean_size": 8.2}, "B2GP-PLYP-D3(BJ) against ωB97M-V": {"on_each_member's_sign": {"agree": 8, "disagree": 0}, "on_each_pair's_order": {"agree": 25, "disagree": 0, "too_close_to_tell": 3}, "mean_difference": -0.025, "mean_absolute_difference_as_percent_of_the_mean_size": 0.7, "mean_absolute_difference_in_changes_between_members_as_percent_of_their_mean_size": 6.1}}}, {"quantity": "the adiabatic electron affinity, in eV", "methods_and_checks": ["Single points in PySCF, in a triple-zeta basis with diffuse functions (quadruple zeta for CCSD(T)), on ωB97X-D3(BJ) structures, with a shared spin–orbit shift and, unless the value is vertical, zero-point energy. A member may never have been made. Each ion has the lowest form that any start reached. Other isomers weren't searched for, and may lie lower. The check that follows covers only the members that are marked as within it. On 36 measured adiabatic electron affinities of transition metals' compounds (mostly oxides and carbonyls, with only two halides), ωB97M-V is off by a mean of 0.20 eV (9.8%), which passes the limit of 12% that was set beforehand, as do its trends."], "members": [{"member": "ZrCpH3 (X = H)", "ωB97M-V": 0.67, "PBE0-D3(BJ)": 0.66, "r²SCAN-D4": 0.7, "B2GP-PLYP-D3(BJ)": 0.57, "CCSD(T)": 0.66}, {"member": "ZrCpMe3 (X = Me)", "ωB97M-V": 0.09, "PBE0-D3(BJ)": 0.07, "r²SCAN-D4": 0.11, "B2GP-PLYP-D3(BJ)": 0.02}, {"member": "ZrCpF3 (X = F)", "ωB97M-V": 0.19, "PBE0-D3(BJ)": 0.18, "r²SCAN-D4": 0.22, "B2GP-PLYP-D3(BJ)": 0.13}, {"member": "ZrCpCl3 (X = Cl)", "ωB97M-V": 1.17, "PBE0-D3(BJ)": 1.1, "r²SCAN-D4": 1.09, "B2GP-PLYP-D3(BJ)": 1.0}, {"member": "ZrCpBr3 (X = Br)", "ωB97M-V": 1.44, "PBE0-D3(BJ)": 1.35, "r²SCAN-D4": 1.32, "B2GP-PLYP-D3(BJ)": 1.22}, {"member": "ZrCp(NH2)3 (X = NH2, amido)", "note": "In ωB97M-V the anion lies above the neutral and a free electron, so it's at best metastable. ZrCp(NH2)3⁻ holds its electron so weakly that more diffuse functions might bind it markedly more.", "ωB97M-V": -0.42, "PBE0-D3(BJ)": -0.39, "r²SCAN-D4": -0.31, "B2GP-PLYP-D3(BJ)": -0.47}, {"member": "ZrCp(NMe2)3 (X = NMe2, dimethylamido)", "note": "In ωB97M-V the anion lies above the neutral and a free electron, so it's at best metastable.", "ωB97M-V": -0.18, "PBE0-D3(BJ)": -0.15, "r²SCAN-D4": -0.12, "B2GP-PLYP-D3(BJ)": -0.33}, {"member": "ZrCp(OH)3 (X = OH, hydroxo)", "note": "In ωB97M-V the anion lies above the neutral and a free electron, so it's at best metastable.", "ωB97M-V": -0.48, "PBE0-D3(BJ)": -0.45, "r²SCAN-D4": -0.35, "B2GP-PLYP-D3(BJ)": -0.5}], "agreement": {"margin": 0.05, "all methods": {"on_each_member's_sign": {"agree": 7, "disagree": 0, "too_close_to_tell": 1}, "on_each_pair's_order": {"agree": 27, "disagree": 0, "too_close_to_tell": 1}}, "PBE0-D3(BJ) against ωB97M-V": {"on_each_member's_sign": {"agree": 8, "disagree": 0}, "on_each_pair's_order": {"agree": 28, "disagree": 0}, "mean_difference": -0.0137, "mean_absolute_difference_as_percent_of_the_mean_size": 6.2, "mean_absolute_difference_in_changes_between_members_as_percent_of_their_mean_size": 6.2}, "r²SCAN-D4 against ωB97M-V": {"on_each_member's_sign": {"agree": 8, "disagree": 0}, "on_each_pair's_order": {"agree": 27, "disagree": 0, "too_close_to_tell": 1}, "mean_difference": 0.0225, "mean_absolute_difference_as_percent_of_the_mean_size": 12.5, "mean_absolute_difference_in_changes_between_members_as_percent_of_their_mean_size": 11.7}, "B2GP-PLYP-D3(BJ) against ωB97M-V": {"on_each_member's_sign": {"agree": 7, "disagree": 0, "too_close_to_tell": 1}, "on_each_pair's_order": {"agree": 27, "disagree": 0, "too_close_to_tell": 1}, "mean_difference": -0.105, "mean_absolute_difference_as_percent_of_the_mean_size": 18.1, "mean_absolute_difference_in_changes_between_members_as_percent_of_their_mean_size": 9.6}}}, {"quantity": "the peak of the total cross section for ionisation by electrons, in Å²", "methods_and_checks": ["The binary-encounter-Bethe (BEB) model, on PySCF's Hartree–Fock orbitals with its threshold moved to DFT's ionisation energy, or on G₀W₀'s levels from ωB97X-D3(BJ). Both have core potentials beyond Ne. On 1 measured peak cross section of a transition metal's compound, BEB on Hartree–Fock's levels is off by 0.30 Å² (2.0%), but that is too few to judge."], "members": [{"member": "ZrCpH3 (X = H)", "BEB on Hartree–Fock's levels": 16.1, "BEB on G₀W₀'s levels": 18.2}, {"member": "ZrCpMe3 (X = Me)", "BEB on Hartree–Fock's levels": 24.8, "BEB on G₀W₀'s levels": 27.7}, {"member": "ZrCpF3 (X = F)", "BEB on Hartree–Fock's levels": 15.6, "BEB on G₀W₀'s levels": 18.2}, {"member": "ZrCpCl3 (X = Cl)", "BEB on Hartree–Fock's levels": 22.6, "BEB on G₀W₀'s levels": 25.9}, {"member": "ZrCpBr3 (X = Br)", "BEB on Hartree–Fock's levels": 25.3, "BEB on G₀W₀'s levels": 28.8}, {"member": "ZrCp(NH2)3 (X = NH2, amido)", "BEB on Hartree–Fock's levels": 22.7, "BEB on G₀W₀'s levels": 26.4}, {"member": "ZrCp(NMe2)3 (X = NMe2, dimethylamido)", "BEB on Hartree–Fock's levels": 38.4, "BEB on G₀W₀'s levels": 44.6}, {"member": "ZrCp(OH)3 (X = OH, hydroxo)", "BEB on Hartree–Fock's levels": 19.5, "BEB on G₀W₀'s levels": 22.8}], "agreement": {"BEB on G₀W₀'s levels against BEB on Hartree–Fock's levels": {"on_each_member's_sign": {"agree": 8, "disagree": 0}, "on_each_pair's_order": {"agree": 27, "disagree": 0, "too_close_to_tell": 1}, "mean_difference": 3.45, "mean_absolute_difference_as_percent_of_the_mean_size": 14.9, "mean_absolute_difference_in_changes_between_members_as_percent_of_their_mean_size": 16.2}}}, {"quantity": "the mean static electronic polarisability, in Å³", "methods_and_checks": ["ωB97M-V without its VV10 term, in PySCF, with all electrons in x2c-TZVPPall and diffuse functions. The polarisability is the electronic part alone, from the dipole in small static fields. The check that follows covers only the members that are marked as within it. On 16 measured polarisabilities (of hydrides, halides, three metallocenes and OsO4), ωB97M-V is off by a mean of 0.31 Å³ (3.6%), which passes the limit of 6% that was set beforehand, as do its trends."], "members": [{"member": "ZrCpH3 (X = H)", "ωB97M-V": 14.7}, {"member": "ZrCpMe3 (X = Me)", "ωB97M-V": 20.1}, {"member": "ZrCpF3 (X = F)", "ωB97M-V": 12.7}, {"member": "ZrCpCl3 (X = Cl)", "ωB97M-V": 19.5}, {"member": "ZrCpBr3 (X = Br)", "ωB97M-V": 23.1}, {"member": "ZrCp(NH2)3 (X = NH2, amido)", "ωB97M-V": 18.1}, {"member": "ZrCp(NMe2)3 (X = NMe2, dimethylamido)", "ωB97M-V": 29.7}, {"member": "ZrCp(OH)3 (X = OH, hydroxo)", "ωB97M-V": 15.2}]}]}